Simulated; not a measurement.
{"formula": "C4H8N2NiO6", "space_group": "P2_1/c", "property": "orbital make-up of the electronic states", "method": {"name": "r²SCAN+U+rVV10 (U = 2.4 eV on Ni), with Löwdin's projections of the states", "program": "our DFT code", "known_error": "In our tests on eleven compounds of Cr to Ni, VASP's U, which acts on other orbitals than our DFT code's, gave the d states 1 to 9 points more of the valence edge, in one made the lowest empty state another band's, and moved the d states' centre up by up to 0.4 eV and the anion's p down by up to 0.6 in the five where those were compared, while another choice of orbitals often changes a share by 10 to 60% of itself."}, "notes": ["Our DFT code projects the states on free atoms' orbitals, made orthogonal by Löwdin's method, and our own script averages over energy, so counts and shares are approximate.", "A shell's centre is the mean energy of the middle 80% of its filled states, over all its element's atoms, and its marks are the means around their 10% and 90% points. Its count includes its share of the bonds, so a formally empty shell has one too.", "Energies are from the valence-band top, and states are counted down to −12 eV. A shell may have gaps between its marks, so its centre is a mean and needn't be a level. Weight in a distant band can pull a mark far out, and the centre too.", "The U lowers the filled states of the shell that it acts on and raises the empty ones, so these figures depend on its size.", "The shares of the highest filled and the lowest empty state are means over any states that are degenerate with them. Those within 0.3 eV can differ, since a flatter band nearby can outweigh that state.", "The rest of the states lies in shells that aren't named, such as most elements' outer s, or in no orbital, as between the atoms. Most metals' empty p shells aren't projected on, so their neighbours' counts and shares take in part of that weight.", "The remaining notes are on the crystal's structure and ground state.", "In our tests on oxides of divalent Mn or Ni, the gap in r²SCAN with a U was mostly too narrow, by up to 1.8 eV.", "r²SCAN+U+rVV10 can choose the wrong magnetic order, or give one to a crystal that really has none."], "caution": "Some of these results are doubtful; see the notes after them.", "structure": {"cell": {"a": 7.279, "b": 7.936, "c": 8.267, "beta": 117.42}, "sites": [["N", "4e", 0.3561, 0.0882, 0.7525], ["H", "4e", 0.1018, 0.725, 0.8293], ["H", "4e", 0.2428, 0.1355, 0.6322], ["H", "4e", 0.3222, 0.0521, 0.8542], ["H", "4e", 0.418, 0.6235, 0.8269], ["Ni", "2a", 0, 0, 0], ["C", "4e", 0.0042, 0.2, 0.289], ["C", "4e", 0.4494, 0.584, 0.7148], ["O", "4e", 0.0471, 0.2449, 0.9456], ["O", "4e", 0.0776, 0.0666, 0.2614], ["O", "4e", 0.3054, 0.5373, 0.5659]], "relaxed_in": "r²SCAN+U+rVV10 (U = 2.4 eV on Ni)", "starting_structure": "a measured one from the Crystallography Open Database"}, "values": {"filled_shells": {"N 2p": {"electrons_per_atom": 4.1, "centre_eV": -5.72, "lower_mark_eV": -10.3, "upper_mark_eV": -1.3}, "H 1s": {"electrons_per_atom": 0.7, "centre_eV": -6.91, "lower_mark_eV": -10.5, "upper_mark_eV": -1.5}, "Ni 3d": {"electrons_per_atom": 8.2, "centre_eV": -2.13, "lower_mark_eV": -4.9, "upper_mark_eV": -0.6}, "C 2p": {"electrons_per_atom": 2.0, "centre_eV": -6.32, "lower_mark_eV": -9.3, "upper_mark_eV": -4.2}, "O 2p": {"electrons_per_atom": 4.8, "centre_eV": -3.62, "lower_mark_eV": -7.7, "upper_mark_eV": -0.9}}, "shares_within_0.3_eV_of_the_valence_band_top_percent": {"O 2p": 67, "Ni 3d": 24, "H 1s": 4, "N 2p": 1, "the rest": 3}, "shares_within_0.3_eV_of_the_conduction_band_bottom_percent": {"Ni 3d": 34, "C 2p": 33, "O 2p": 16, "N 2p": 8, "H 1s": 1, "the rest": 8}, "shares_of_the_highest_filled_state_percent": {"O 2p": 69, "Ni 3d": 23, "H 1s": 3, "N 2p": 1, "the rest": 3}, "shares_of_the_lowest_empty_state_percent": {"C 2p": 43, "O 2p": 17, "Ni 3d": 14, "N 2p": 11, "H 1s": 1, "the rest": 13}}, "ground_state": {"method": "r²SCAN+U+rVV10", "program": "our DFT code", "energy_above_hull_meV_per_atom": 123, "magnetic_order": "antiferromagnetic"}, "notes_on_the_results": {"notes": ["What a shell has below the lowest energy that is counted, as in the 2s bands of N, O and F, is left out, so its count can be short. That limit may run through a band here, so the marks and centres of N 2p and H 1s may depend on it."]}, "run_times": {"this_property": ["Our DFT code, r²SCAN+U+rVV10 single point with density of states (42 atoms, 4×4×4 k-mesh, 504-point k-mesh for the density of states, spin-polarised): 4.1 min on 16 vCPUs (AMD EPYC)."]}}